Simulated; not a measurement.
{"formula": "Ca3Pt4Ge4", "space_group": "Immm", "property": "Bader charges", "method": {"name": "r²SCAN, with Bader's analysis of the density", "program": "our DFT code", "known_error": "In our tests on over 100 crystals, our DFT code's and VASP's mean charges of an element differed by 0.01 e in the median, and by about 0.3 e at most, in perchlorates, where our DFT code's match a calculation with all the electrons."}, "notes": ["Sites are numbered by element in the order of the structure's list, and are given only where an element's atoms differ by 0.05 e or more.", "A Bader charge is not an oxidation state: in a salt it's usually smaller, and in an alloy it also counts how the atoms share the space.", "Our own script averages the atoms' charges, and gives any maximum of the density on a bond between two like atoms of a non-metal or metalloid to those atoms.", "Electrons between the atoms, as in an electride, count as an atom's unless the density has a maximum there.", "The values leave out spin–orbit coupling."], "caution": "The crystal's structure or ground state is in some doubt; see the notes after the results.", "structure": {"cell": {"a": 4.217, "b": 7.145, "c": 13.724}, "sites": [["Ca", "2a", 0, 0, 0], ["Ca", "4j", 0.5, 0, 0.3739], ["Pt", "8l", 0, 0.3022, 0.3297], ["Ge", "4h", 0, 0.1773, 0.5], ["Ge", "4i", 0, 0, 0.2252]], "relaxed_in": "r²SCAN", "starting_structure": "a calculated one from the Alexandria database"}, "values": {"mean_charges_e": {"Ca": 1.39, "Pt": -0.94, "Ge": -0.1}, "charges_of_unlike_sites_e": {"Ca1": 1.45, "Ca2": 1.36, "Ge1": -0.47, "Ge2": 0.27}, "mean_basin_volumes_Å3": {"Ca": 12.7, "Pt": 23.3, "Ge": 18.8}}, "ground_state": {"method": "r²SCAN", "program": "our DFT code", "energy_above_hull_meV_per_atom": 79, "magnetic_order": "none"}, "notes_on_the_results": {"notes": ["The remaining notes are on the crystal's structure and ground state.", "Another structure of this formula, one from Alexandria in space group Immm too but with its atoms arranged differently, lies 64 meV per atom below the crystal."]}, "run_times": {"this_property": ["Our DFT code, r²SCAN single point with Bader charges (11 atoms, 432 k-points): 51 s on 4 vCPUs (Intel Xeon)."]}}